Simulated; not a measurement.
{"formula": "Ba2Mg3Al", "space_group": "R-3m", "property": "plasma frequency and Fermi velocity", "method": {"name": "r²SCAN", "program": "The DFT code and BoltzTraP2 26.3.1", "known_error": "In our tests on 28 metals, its plasma frequencies missed the measured ones by 13% in the median and were mostly too high, most of all in the magnets Fe and FeSn, at 1.7 and 2.6 times the measured."}, "notes": ["BoltzTraP2 interpolated the bands from 288 irreducible k-points. The sums over the Fermi surface are at 300 K, without spin–orbit coupling. The plasma frequency is Drude's, unscreened. All electrons are taken to have one mean free path λ, which isn't calculated. Correlations that make electrons heavier are left out."], "structure": {"cell": {"a": 6.438, "c": 15.872}, "sites": [["Ba", "6c", 0, 0, 0.3718], ["Mg", "9d", 0.5, 0, 0.5], ["Al", "3a", 0, 0, 0]], "relaxed_in": "r²SCAN", "starting_structure": "a calculated one from the Alexandria database"}, "values": {"plasma_frequency_eV": 3.28, "rms_fermi_velocity_1e5_m_per_s": 3.87, "resistivity_times_mean_free_path_1e-16_ohm_m2": 19.6, "lowest_plasma_frequency_eV": 3.12, "highest_plasma_frequency_eV": 3.59, "resistivity_times_mean_free_path_along_best_axis_1e-16_ohm_m2": 16.2, "resistivity_times_mean_free_path_along_worst_axis_1e-16_ohm_m2": 21.9}, "ground_state": {"method": "r²SCAN", "program": "dft", "energy_above_hull_meV_per_atom": 45, "magnetic_order": "none"}, "notes_on_the_results": {"notes": ["The plasma frequency is 3.12 eV in the ab plane and 3.59 along c, with a root mean square of 3.28. On their own k-mesh, these sums have 0.87 states per eV and atom at the Fermi level.", "The resistivity times λ is 21.9 × 10⁻¹⁶ Ω m² in the ab plane and 16.2 along c, with a harmonic mean of 19.6.", "The remaining notes are on the crystal's structure and ground state.", "Another structure of this formula, in space group P6_3/mmc, lies 16 meV per atom below the crystal."]}, "run_times": {"this_property": ["r²SCAN single point with band energies, 2 runs (6 atoms, 6×6×6 k-mesh): 10 s (bands at 44 k-points) and 12 s (bands at 116 k-points) on 4 vCPUs (AMD EPYC).", "r²SCAN single point with band energies, 3 runs (6 atoms, 6×6×6 k-mesh): from 7 s (bands at 288 k-points) to 9 s (bands at 320 k-points) on 16 vCPUs (AMD EPYC), summing to 24 s.", "BoltzTraP2, band interpolation and Boltzmann transport, 3 runs (6 atoms, 6 bands): from 6 s (44 irreducible k-points) to 6 s (288 irreducible k-points) on 4 vCPUs (AMD EPYC), summing to 18 s.", "Together these used 9.1 vCPU-minutes."]}}